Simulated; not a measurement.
{"material": "LaSi on InAlAs₂(110)", "family": "semiconductors under one contact", "design": {"semiconductor": "InAlAs2", "face": "(110)", "contact": "LaSi"}, "name": "LaSi on InAlAs₂(110)", "semiconductor": "InAlAs2", "semiconductor_face": "(110)", "contact": "LaSi", "contact_structure": "FeB type", "contact_space_group": "Pnma", "spin": "none, so any magnetic order is left out", "terminating_element": null, "segregated_element": null, "method": "Periodic cells of alternating semiconductor and contact, each with two interfaces and its own orientation of the contact, which takes the strain. The learned potential PET-MAD chose each cell's endings and arrangement. Our DFT code then relaxed all but the semiconductor's middle in r²SCAN (PAW, 480 eV). A barrier joins r²SCAN's Fermi level to the bulk's HSE06 band edges through the electrostatic potential in that middle, with spin–orbit coupling in the valence edge. It and the interface energy are means of the cell's two interfaces. The interface energy is against the bulk semiconductor and the strained contact, whose strain energy is the learned potential's, at the chemical potentials given, which are in the middle of any range that is left free, and against the pure element for any added atoms. That with no reservoir has each cell at the potentials that favour it least, of those that the two crystals allow with the difference between the two mixed elements held as given. A relaxation has settled once its forces are under 0.12 eV/Å and the next step promises under 0.03 eV, or once they are under 0.35 eV/Å and two steps have gained under 0.03 eV.", "check_against_measurements": {"summary": "The calculated electron barriers were compared with 84 published values, for cleanly laid metals and a few silicides on 16 semiconductors, and their difference between two semiconductors under one contact was 0.42 eV off (root mean square), or 0.38 eV without two partly finished cases. Diamond, SiC, GaN and ZnO were then set aside, as their barriers had been 0.6 to 1.2 eV off in separate checks of changing the contact, and on the other eleven it was 0.30 eV off, against 0.58 eV for predicting none, with barriers that were 0.16 eV too low on average, and nearly 0.4 eV on ZnS, ZnTe and CdTe. The difference between two contacts on one III–V crystal was worse than predicting none, and so was that between two nitrides or other such compounds on Si or Ge. On Ge, counting a later comparison, six of the seven contacts that were calculated under 0.35 eV measure 0.49 to 0.60. The ordered alloys, InAs, GaSb, AlSb, AlP, BP, BAs, BeTe, CdSe, the polar faces of CdS, compound contacts on any of these but Si and Ge, hole barriers, interface energies and the effect of changing the face are unchecked.", "properties": {"electron barrier": {"bar": "missed, with an error in a change of 0.42 eV, against a bar of 0.40 and 1.50 for predicting no change, once two partly finished cases are counted", "least_change_taken_as_resolved": "0.45 eV"}}, "failed": {"a barrier's change between two contacts on one III–V crystal": "an error in a change of 0.22 eV, against a bar of 0.40 and 0.17 for predicting no change", "a barrier's change between two nitrides or other such compounds on Si or Ge": "an error in a change of 0.36 eV, against a bar of 0.40 and 0.26 for predicting no change"}}, "notes": ["arsenic's chemical potential is against its layers as r²SCAN relaxed them, which lie much further apart than in grey arsenic", "every interface is clean and at 0 K; the search lets the outer 3 to 4 Å of each crystal mix, which for a reactive metal can take up most or all of the contact, as that may be only 11 Å thick", "the search is short and can miss the lowest arrangement, and the barriers have no image lowering or band bending", "the k-mesh is shifted to leave out the zone's centre, so states at a band's very edge aren't sampled; a negative barrier means that the Fermi level lies in the band, and its size is rough", "VASP supplied the band edges' small steps from the k-mesh to the true extrema, and the spin–orbit shift", "the two mixed elements' chemical potentials differ as the energies of formation of InAs and AlAs do, or as nearly as the contact allows", "InAlAs₂ is an ordered crystal, which stands for the alloy with equal parts"], "caution": "Some of these results are doubtful; see the notes after them.", "electron_barrier_eV": 0.48, "hole_barrier_eV": 0.88, "hse06_band_gap_eV": 1.36, "interface_energy_J_per_m2": -0.53, "interface_energy_with_no_reservoir_J_per_m2": 0.21, "values_are": "means over the cells", "cells_without_a_result": 0, "barrier_standard_error_eV": 0.16, "barrier_standard_error_is": "from the difference between a cell's two interfaces", "chemical_potentials_against_the_elements_eV": {"In": -0.37, "Al": -0.85, "As": -0.37, "La": -0.8, "Si": -0.8}, "cells": [{"contact_face": "(100)", "contact_strains_percent": [3.6, -2.8], "area_angstrom2": 49.0, "formula": "Al10As26In12La20Si16", "electron_barrier_eV": 0.54, "hole_barrier_eV": 0.82, "interface_energy_J_per_m2": -0.72, "k_mesh": [4, 4, 1], "largest_force_eV_per_angstrom": 0.06, "relaxation_settled": true, "thickest_mixed_layer_angstrom": 0.0, "contact_atoms": 36, "contact_atoms_over_3.6_angstrom_from_the_semiconductors": 28, "structure_from_the_learned_potential": {"lattice_angstrom": [[4.156, 5.901, 0.0], [-4.156, 5.901, 0.0], [2.072, -2.944, 44.498]], "species": ["Si", "Si", "Si", "Si", "La", "La", "La", "La", "As", "As", "As", "As", "In", "In", "Al", "Al", "As", "As", "As", "As", "In", "In", "Al", "As", "Al", "As", "As", "As", "In", "In", "Al", "As", "Al", "As", "As", "As", "In", "In", "Al", "As", "Al", "As", "As", "As", "In", "In", "Al", "Al", "As", "As", "In", "In", "As", "As", "As", "As", "La", "La", "La", "La", "Si", "Si", "Si", "Si", "La", "La", "La", "La", "Si", "Si", "Si", "Si", "La", "La", "La", "La", "Si", "Si", "Si", "Si", "La", "La", "La", "La"], "cartesian_positions_angstrom": [[2.076, 3.846, -15.245], [-2.079, 3.846, -15.245], [-0.002, 5.085, -14.571], [-0.002, 10.986, -14.571], [0.003, 2.12, -13.679], [0.003, 8.022, -13.679], [2.072, 4.962, -11.953], [-2.084, 4.962, -11.952], [-2.07, 7.882, -11.643], [2.085, 7.881, -11.643], [0.005, 4.667, -9.458], [0.005, 10.569, -9.458], [-2.075, 8.867, -9.202], [2.08, 8.866, -9.202], [0.002, 11.761, -7.308], [0.002, 5.86, -7.308], [-2.075, 7.201, -7.237], [2.081, 7.201, -7.237], [0.0, 10.455, -5.194], [0.0, 4.554, -5.194], [2.078, 2.951, -5.194], [2.078, 8.852, -5.194], [4.156, 5.901, -3.117], [-2.078, 7.249, -3.117], [0.0, 5.901, -3.117], [2.078, 7.249, -3.117], [0.0, 10.455, -1.039], [0.0, 4.554, -1.039], [2.078, 2.951, -1.039], [2.078, 8.852, -1.039], [4.156, 5.901, 1.039], [-2.078, 7.249, 1.039], [0.0, 5.901, 1.039], [2.078, 7.249, 1.039], [0.0, 10.455, 3.117], [0.0, 4.554, 3.117], [2.078, 2.951, 3.117], [2.078, 8.852, 3.117], [4.156, 5.901, 5.194], [-2.078, 7.249, 5.194], [0.0, 5.901, 5.194], [2.078, 7.249, 5.194], [-0.002, 4.562, 7.29], [-0.002, 10.464, 7.29], [2.075, 8.868, 7.247], [-2.081, 8.868, 7.247], [-0.006, 11.785, 9.396], [-0.006, 5.884, 9.396], [2.072, 7.223, 9.304], [-2.084, 7.223, 9.304], [-2.086, 8.886, 11.27], [2.07, 8.886, 11.27], [-0.005, 10.583, 11.54], [-0.005, 4.682, 11.54], [-2.075, 7.882, 13.706], [2.08, 7.882, 13.706], [-2.1, 4.963, 14.03], [2.056, 4.963, 14.031], [-0.003, 8.022, 15.745], [-0.003, 2.121, 15.745], [-0.012, 10.988, 16.644], [-0.012, 5.086, 16.644], [-2.085, 3.845, 17.313], [2.071, 3.845, 17.313], [2.069, 6.711, 18.558], [-2.087, 6.711, 18.558], [-0.005, 3.8, 19.693], [-0.005, 9.701, 19.693], [-0.008, 0.866, 20.924], [-0.008, 6.767, 20.924], [2.069, 8.09, 21.458], [-2.087, 8.09, 21.458], [2.07, 5.172, 22.706], [-2.086, 5.172, 22.706], [-0.007, 2.22, 23.862], [-0.007, 8.121, 23.862], [-0.008, 11.042, 25.11], [-0.008, 5.141, 25.11], [-2.084, 3.813, 25.641], [2.071, 3.813, 25.641], [2.07, 6.75, 26.875], [-2.086, 6.75, 26.875], [-0.006, 3.766, 28.01], [-0.006, 9.667, 28.01]]}, "structure_relaxed_in_r2scan": {"lattice_angstrom": [[4.156, 5.901, 0.0], [-4.156, 5.901, 0.0], [2.067, -2.957, 44.58]], "species": ["Si", "Si", "Si", "Si", "La", "La", "La", "La", "As", "As", "As", "As", "In", "In", "Al", "Al", "As", "As", "As", "As", "In", "In", "Al", "As", "Al", "As", "As", "As", "In", "In", "Al", "As", "Al", "As", "As", "As", "In", "In", "Al", "As", "Al", "As", "As", "As", "In", "In", "Al", "Al", "As", "As", "In", "In", "As", "As", "As", "As", "La", "La", "La", "La", "Si", "Si", "Si", "Si", "La", "La", "La", "La", "Si", "Si", "Si", "Si", "La", "La", "La", "La", "Si", "Si", "Si", "Si", "La", "La", "La", "La"], "cartesian_positions_angstrom": [[2.082, 3.845, -15.189], [-2.074, 3.845, -15.189], [0.003, 5.074, -14.611], [0.003, 10.975, -14.611], [0.007, 2.09, -13.678], [0.007, 7.991, -13.678], [2.077, 4.933, -11.962], [-2.079, 4.933, -11.962], [-2.066, 7.854, -11.602], [2.09, 7.854, -11.602], [0.002, 4.661, -9.449], [0.002, 10.563, -9.449], [-2.076, 8.874, -9.186], [2.08, 8.874, -9.186], [0.002, 11.765, -7.318], [0.002, 5.864, -7.318], [-2.076, 7.205, -7.224], [2.08, 7.205, -7.224], [0.0, 10.455, -5.194], [0.0, 4.554, -5.194], [2.078, 2.951, -5.194], [2.078, 8.852, -5.194], [4.156, 5.901, -3.117], [-2.078, 7.249, -3.117], [0.0, 5.901, -3.117], [2.078, 7.249, -3.117], [0.0, 10.455, -1.039], [0.0, 4.554, -1.039], [2.078, 2.951, -1.039], [2.078, 8.852, -1.039], [4.156, 5.901, 1.039], [-2.078, 7.249, 1.039], [0.0, 5.901, 1.039], [2.078, 7.249, 1.039], [0.0, 10.455, 3.117], [0.0, 4.554, 3.117], [2.078, 2.951, 3.117], [2.078, 8.852, 3.117], [4.156, 5.901, 5.194], [-2.078, 7.249, 5.194], [0.0, 5.901, 5.194], [2.078, 7.249, 5.194], [-0.003, 4.571, 7.286], [-0.003, 10.472, 7.286], [2.074, 8.871, 7.247], [-2.081, 8.871, 7.247], [-0.005, 11.792, 9.401], [-0.005, 5.89, 9.401], [2.072, 7.228, 9.286], [-2.083, 7.228, 9.286], [-2.088, 8.894, 11.247], [2.068, 8.894, 11.247], [-0.01, 10.582, 11.524], [-0.01, 4.68, 11.524], [-2.071, 7.859, 13.656], [2.084, 7.859, 13.656], [-2.092, 4.938, 14.027], [2.064, 4.938, 14.027], [-0.002, 7.992, 15.728], [-0.002, 2.09, 15.728], [-0.009, 10.975, 16.66], [-0.009, 5.073, 16.66], [-2.085, 3.846, 17.236], [2.071, 3.846, 17.236], [2.068, 6.735, 18.55], [-2.088, 6.735, 18.55], [-0.01, 3.808, 19.682], [-0.01, 9.709, 19.682], [-0.009, 0.848, 20.942], [-0.009, 6.749, 20.942], [2.069, 8.105, 21.456], [-2.087, 8.105, 21.456], [2.069, 5.165, 22.7], [-2.087, 5.165, 22.7], [-0.009, 2.213, 23.909], [-0.009, 8.115, 23.909], [-0.009, 11.054, 25.153], [-0.009, 5.153, 25.153], [-2.087, 3.796, 25.669], [2.069, 3.796, 25.669], [2.07, 6.754, 26.936], [-2.086, 6.754, 26.936], [-0.009, 3.78, 28.064], [-0.009, 9.681, 28.064]]}}, {"contact_face": "(010)", "contact_strains_percent": [-2.1, -2.8], "area_angstrom2": 49.0, "formula": "Al11As24In10La15Si11", "electron_barrier_eV": 0.42, "hole_barrier_eV": 0.94, "interface_energy_J_per_m2": -0.34, "rough_electron_barriers_at_the_semiconductors_upper_and_lower_faces_from_the_field_in_its_middle_eV": [0.1, 0.75], "k_mesh": [4, 4, 1], "largest_force_eV_per_angstrom": 0.067, "relaxation_settled": true, "thickest_mixed_layer_angstrom": 2.9, "contact_atoms": 26, "contact_atoms_over_3.6_angstrom_from_the_semiconductors": 13, "structure_from_the_learned_potential": {"lattice_angstrom": [[0.0, 5.901, 0.0], [-8.311, 0.0, 0.0], [-3.928, -3.184, 37.479]], "species": ["Si", "La", "Si", "La", "As", "La", "As", "La", "Al", "As", "As", "In", "In", "Al", "Al", "As", "As", "As", "As", "In", "In", "Al", "As", "Al", "As", "As", "As", "In", "In", "Al", "As", "Al", "As", "As", "As", "In", "In", "Al", "As", "Al", "As", "As", "In", "As", "In", "Al", "Al", "As", "As", "La", "As", "La", "La", "Si", "As", "La", "La", "Si", "Si", "Si", "Si", "La", "La", "Si", "Si", "La", "La", "Si", "Si", "La", "La"], "cartesian_positions_angstrom": [[-0.651, 4.23, -14.485], [-7.84, 1.17, -14.329], [-4.81, 5.555, -14.321], [-3.573, 2.647, -14.262], [-5.436, 1.048, -12.365], [-6.661, 4.086, -12.126], [-1.355, 2.376, -11.975], [-2.469, 5.421, -11.861], [-7.723, 1.061, -10.993], [-4.274, 4.465, -9.506], [-8.325, 4.885, -9.5], [-2.065, 2.949, -9.381], [-6.378, 2.77, -9.273], [-4.155, 5.787, -7.346], [-8.302, 5.92, -7.252], [-2.089, 1.328, -7.315], [-6.199, 1.287, -7.18], [-4.156, 4.554, -5.194], [0.0, 4.554, -5.194], [-6.233, 2.951, -5.194], [-2.078, 2.951, -5.194], [-4.156, 0.0, -3.117], [-6.233, 1.348, -3.117], [0.0, 0.0, -3.117], [-2.078, 1.348, -3.117], [-4.156, 4.554, -1.039], [0.0, 4.554, -1.039], [-6.233, 2.951, -1.039], [-2.078, 2.951, -1.039], [-4.156, 0.0, 1.039], [-6.233, 1.348, 1.039], [0.0, 0.0, 1.039], [-2.078, 1.348, 1.039], [-4.156, 4.554, 3.117], [0.0, 4.554, 3.117], [-6.233, 2.951, 3.117], [-2.078, 2.951, 3.117], [-4.156, 0.0, 5.194], [-6.233, 1.348, 5.194], [0.0, 0.0, 5.194], [-2.078, 1.348, 5.194], [-8.206, 4.748, 7.344], [-1.839, 2.859, 7.222], [-4.027, 4.523, 7.403], [-6.13, 2.935, 7.39], [-8.538, 0.96, 8.594], [-4.483, 5.826, 9.539], [-2.28, 1.019, 9.99], [-6.426, 1.574, 9.708], [-1.442, 3.991, 10.133], [-4.192, 4.257, 11.532], [-6.435, 2.606, 12.679], [-2.388, 1.002, 12.909], [-5.372, 5.644, 13.092], [-0.934, 3.899, 13.082], [-3.436, 3.956, 14.939], [-7.588, 5.504, 15.056], [-4.633, 1.011, 15.003], [-8.772, 2.488, 15.056], [-1.057, 3.889, 17.048], [-5.182, 5.503, 17.06], [-2.272, 0.967, 17.036], [-6.398, 2.554, 17.041], [-4.653, 0.912, 19.064], [-8.802, 2.565, 19.075], [-3.427, 3.885, 19.088], [-7.588, 5.493, 19.101], [-1.02, 3.83, 21.147], [-5.187, 5.509, 21.123], [-2.229, 0.905, 21.099], [-6.409, 2.531, 21.12]]}, "structure_relaxed_in_r2scan": {"lattice_angstrom": [[0.0, 5.901, 0.0], [-8.311, 0.0, 0.0], [-3.994, -3.394, 37.545]], "species": ["Si", "La", "Si", "La", "As", "La", "As", "La", "Al", "As", "As", "In", "In", "Al", "Al", "As", "As", "As", "As", "In", "In", "Al", "As", "Al", "As", "As", "As", "In", "In", "Al", "As", "Al", "As", "As", "As", "In", "In", "Al", "As", "Al", "As", "As", "In", "As", "In", "Al", "Al", "As", "As", "La", "As", "La", "La", "Si", "As", "La", "La", "Si", "Si", "Si", "Si", "La", "La", "Si", "Si", "La", "La", "Si", "Si", "La", "La"], "cartesian_positions_angstrom": [[-0.631, 4.368, -14.454], [-7.723, 1.328, -14.316], [-4.758, 5.732, -14.328], [-3.518, 2.899, -14.336], [-5.314, 1.301, -12.421], [-6.583, 4.371, -12.04], [-1.153, 2.975, -12.479], [-2.494, 5.768, -11.787], [-8.056, 1.232, -10.956], [-4.213, 4.381, -9.522], [-8.353, 4.852, -9.454], [-1.95, 2.785, -9.504], [-6.425, 2.764, -9.276], [-4.147, 5.756, -7.387], [-8.351, 5.925, -7.254], [-2.129, 1.333, -7.26], [-6.213, 1.265, -7.185], [-4.156, 4.554, -5.194], [0.0, 4.554, -5.194], [-6.233, 2.951, -5.194], [-2.078, 2.951, -5.194], [-4.156, 0.0, -3.117], [-6.233, 1.348, -3.117], [0.0, 0.0, -3.117], [-2.078, 1.348, -3.117], [-4.156, 4.554, -1.039], [0.0, 4.554, -1.039], [-6.233, 2.951, -1.039], [-2.078, 2.951, -1.039], [-4.156, 0.0, 1.039], [-6.233, 1.348, 1.039], [0.0, 0.0, 1.039], [-2.078, 1.348, 1.039], [-4.156, 4.554, 3.117], [0.0, 4.554, 3.117], [-6.233, 2.951, 3.117], [-2.078, 2.951, 3.117], [-4.156, 0.0, 5.194], [-6.233, 1.348, 5.194], [0.0, 0.0, 5.194], [-2.078, 1.348, 5.194], [-8.208, 4.743, 7.337], [-1.772, 2.835, 7.23], [-4.002, 4.523, 7.381], [-6.119, 2.952, 7.388], [-8.488, 0.946, 8.583], [-4.451, 5.825, 9.52], [-2.194, 0.99, 10.01], [-6.359, 1.555, 9.667], [-1.543, 4.008, 10.171], [-4.225, 4.257, 11.532], [-6.481, 2.588, 12.64], [-2.424, 1.016, 12.908], [-5.416, 5.66, 13.071], [-0.958, 3.921, 13.115], [-3.454, 3.951, 14.947], [-7.579, 5.502, 15.068], [-4.678, 1.058, 14.938], [-8.811, 2.433, 15.054], [-1.062, 3.923, 17.107], [-5.191, 5.435, 17.138], [-2.322, 0.942, 16.992], [-6.42, 2.54, 17.031], [-4.657, 0.925, 19.084], [-8.82, 2.487, 19.052], [-3.428, 3.843, 19.11], [-7.587, 5.466, 19.128], [-1.01, 3.85, 21.098], [-5.164, 5.458, 21.13], [-2.25, 0.89, 21.142], [-6.421, 2.522, 21.106]]}}], "notes_on_the_results": {"notes": ["in cells 1 and 2 the two interfaces together are rich in the semiconductor's anions, as the search could choose among a face's endings and add atoms; a real contact with fewer to draw on could have another barrier", "in 1 of its 2 cells the two crystals have mixed, so the interface isn't abrupt: the barrier there is that of the mixed layer found, and not of the contact's own crystal and face, and the interface energy includes the heat of that reaction, as far as this thin cell and short search let it go", "the search could add or remove atoms at the chemical potentials given, as if from a reservoir, and the interface energy includes what that gained; had the two crystals been their only source, with pure elements left over or the alloy's proportions shifted, the same cells would give 0.21 J/m², or less if those elements reacted in turn"]}, "run_times": ["structure search with the learned potential PET-MAD, 4 runs (71 to 161 atoms): 387 to 1,011 s each on 16 vCPUs (AMD EPYC).", "r²SCAN relaxation in our DFT code, 2 runs (71 to 84 atoms): 132 to 161 s each on 16 vCPUs (Intel Xeon).", "r²SCAN single point in our DFT code (84 atoms): 370 s on 16 vCPUs (AMD EPYC).", "r²SCAN single point in our DFT code (71 atoms): 48 s on 16 vCPUs (AMD EPYC)."]}